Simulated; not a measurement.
{"formula": "C28H14F10N4", "space_group": "P-1", "property": "refractive index and optical absorption", "method": {"name": "r²SCAN+rVV10 by independent particles, moved to HSE06's gap, without excitons, local fields, phonons or spin–orbit coupling", "program": "dft", "known_error": "In our tests on three crystals of molecules or rare-gas atoms the refractive index was 6 to 9% too high, partly because their relaxed cells are denser than the measured ones."}, "notes": ["Local fields, which are strong in a molecule or a molecular ion, would lower the index most along its bonds, and can halve the birefringence.", "The onsets rest on HSE06's gap, which is too narrow in such crystals, and leave out excitons, which lower a real edge and so take back much of that error, or reverse it. In our two tests, that gap lay 0.3 and 0.4 eV above the measured edge of absorption.", "Coordinates of k are in the reciprocal axes of the conventional cell.", "The remaining notes are on the crystal's structure and ground state.", "In a crystal of molecules, the gap in r²SCAN+rVV10 was typically 35 to 45% narrower than by G₀W₀ in our tests."], "structure": {"cell": {"a": 7.24, "b": 7.512, "c": 11.567, "alpha": 96.77, "beta": 90.73, "gamma": 109.05}, "sites": [["C", "2i", 0.0281, 0.4445, 0.3167], ["C", "2i", 0.0223, 0.1858, 0.4292], ["C", "2i", 0.0189, 0.4822, 0.7795], ["C", "2i", 0.034, 0.7506, 0.6748], ["C", "2i", 0.1465, 0.8698, 0.7708], ["C", "2i", 0.1331, 0.6048, 0.8717], ["C", "2i", 0.1952, 0.7988, 0.8674], ["C", "2i", 0.3537, 0.1718, 0.1956], ["C", "2i", 0.3611, 0.3195, 0.132], ["C", "2i", 0.4317, 0.0533, 0.3732], ["C", "2i", 0.4394, 0.21, 0.3089], ["C", "2i", 0.4516, 0.5071, 0.1817], ["C", "2i", 0.4638, 0.4533, 0.705], ["C", "2i", 0.4687, 0.6008, 0.6423], ["H", "2i", 0.1193, 0.2937, 0.4943], ["H", "2i", 0.2822, 0.0256, 0.1579], ["H", "2i", 0.296, 0.2884, 0.0439], ["H", "2i", 0.3553, 0.9084, 0.332], ["H", "2i", 0.3939, 0.3077, 0.6656], ["H", "2i", 0.4024, 0.5735, 0.5547], ["H", "2i", 0.4568, 0.6226, 0.1322], ["N", "2i", 0.0376, 0.9895, 0.5532], ["N", "2i", 0.4882, 0.9168, 0.5232], ["F", "2i", 0.0434, 0.7041, 0.2158], ["F", "2i", 0.1372, 0.5676, 0.4039], ["F", "2i", 0.2127, 0.0574, 0.7731], ["F", "2i", 0.1837, 0.5374, 0.9638], ["F", "2i", 0.3047, 0.9167, 0.9561]], "relaxed_in": "r²SCAN+rVV10", "starting_structure": "a measured one from the Crystallography Open Database"}, "values": {"refractive_index_at_long_wavelengths": 1.85, "electronic_permittivity": 3.52, "refractive_index_at_589_nm": 1.97, "refractive_index_at_589_nm_by_polarisation": {"at 25° from a": 1.49, "at 51° from b": 1.87, "at 39° from c": 2.54}, "birefringence_at_long_wavelengths": 0.801, "birefringence_at_589_nm": 1.052, "abbe_number": 7.9, "onset_of_direct_absorption_at_1_per_μm_eV": 3.18, "onset_above_band_gap_eV": 0.17, "onset_of_direct_absorption_at_10_per_μm_eV": 3.26, "direct_absorption_at_589_nm_per_μm": 0, "efficiency_of_an_ideal_solar_cell_0.5_μm_thick_by_direct_absorption_percent": 3.0}, "ground_state": {"method": "r²SCAN+rVV10", "program": "dft", "energy_above_hull_meV_per_atom": 406, "magnetic_order": "none"}, "notes_on_the_results": {"notes": ["Every transition is moved up by 0.78 eV, which makes the least direct gap 3.04 eV, as in HSE06. The band gap in HSE06 is 3.02 eV, and without phonons nothing is absorbed between the two.", "The transition across r²SCAN+rVV10's least direct gap, at the zone-boundary point k = (0, 0.5, −0.5), is forbidden or nearly so: its Kane energy 2|p|²/m is under 0.01 eV. The first transition at that point whose mean Kane energy is 1 eV or more lies 0.47 eV higher.", "Some polarisation reaches 1 per μm at 3.15 eV, and each has done so by 3.63 eV. But they don't all reach it at once until 3.89 eV.", "Up to 10 eV, the mean ε₂, smoothed by 0.1 eV, has 5 peaks, of which the lowest in energy and the most prominent are 14 at 3.6 eV, 3.7 at 6.1 eV, 1.1 at 7.1 eV and 1.4 at 7.5 eV.", "The mean indices, the absorption, its onsets and the efficiency are from n and k averaged over the three principal polarisations, whose permittivities are the eigenvalues of the complex tensor. The electronic permittivity is the mean of those eigenvalues in the static limit, and so needn't be the mean index squared.", "Sunlight (AM1.5G) offers 1.8 mA/cm² above the band gap of 3.02 eV, of which a film 500 nm thick on a mirror, with no reflection at its front, absorbs 1.2. With only the radiative loss of a perfect absorber with that gap, a film's efficiency would be 3.0%.", "At photon energies where a polarisation has a negative ε₁ and an ε₂ under 0.05, it reflects light and hardly absorbs it, so its k counts as zero in the absorption, the onsets and the efficiency.", "The remaining notes are on the crystal's structure and ground state.", "Its volume ends 6% smaller than in the measured structure from which it began. The calculation leaves out thermal and zero-point expansion."]}, "run_times": {"this_property": ["HSE06 single point with band energies (56 atoms, 18 k-points, bands at 6 k-points): 22 s on 32 vCPUs (AMD EPYC).", "r²SCAN+rVV10 single point with independent-particle optics (56 atoms, 32 k-points, 16-point k-mesh for the optics, 248 bands, k·p interpolation between the k-points): 28 s on 16 vCPUs (AMD EPYC).", "r²SCAN+rVV10 single point with independent-particle optics (56 atoms, 32 k-points, 1 k-point for the optics, 74 empty bands): 51 s on 16 vCPUs (Intel Xeon).", "Together these used 33 vCPU-minutes."]}}